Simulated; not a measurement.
{"formula": "Ga8As7P", "space_group": "F-43m", "property": "shifts of the vibrations at Γ with pressure", "method": {"name": "harmonic modes at Γ, from force constants by perturbation theory in r²SCAN, in cells with 2% less and more volume, with the shape and atoms relaxed", "program": "The DFT code, with our own scripts for the modes and their slopes", "known_error": "In our tests on 14 insulators without moments, half of 62 measured slopes, all under 10 cm⁻¹ per GPa, were met within 0.4, and nine in ten within 1.1."}, "notes": ["A Grüneisen parameter is −d ln ν/d ln V, and a slope is that times the frequency over the bulk modulus, both at zero pressure and 0 K.", "In our tests, two codes' Grüneisen parameters differed by up to 0.15 for lines above 170 cm⁻¹, and mostly by up to 0.4 for those from 90 to 150, and none under 90 was compared. For a line near 90 cm⁻¹ that pressure softens fast, they were −5.9 and −4.4.", "Polar modes are taken at their transverse frequencies.", "The remaining notes are on the crystal's structure and ground state.", "The gap in r²SCAN is typically 20 to 30% too narrow, by our tests."], "values": {"highest_mode_slope_cm-1_per_GPa": 6.5, "highest_mode_gruneisen_parameter": 1.43, "least_gruneisen_parameter_of_modes_from_50_cm-1": -1.0, "modes": [{"frequency_cm-1": 65, "symmetry": "E", "allowed_in": "Raman", "gruneisen_parameter": -1.0, "slope_cm-1_per_GPa": -0.8, "kinetic_energy_and_motion": "Ga 51%, As 49%"}, {"frequency_cm-1": 65, "symmetry": "T1", "allowed_in": "neither Raman nor infrared", "gruneisen_parameter": -1.0, "slope_cm-1_per_GPa": -0.9, "kinetic_energy_and_motion": "Ga 51%, As 49%"}, {"frequency_cm-1": 67, "symmetry": "T2", "allowed_in": "Raman and infrared", "gruneisen_parameter": -1.0, "slope_cm-1_per_GPa": -0.9, "kinetic_energy_and_motion": "Ga 56%, As 40%"}, {"frequency_cm-1": 84, "symmetry": "T1", "allowed_in": "neither Raman nor infrared", "gruneisen_parameter": -1.0, "slope_cm-1_per_GPa": -1.1, "kinetic_energy_and_motion": "Ga 58%, As 42%"}, {"frequency_cm-1": 88, "symmetry": "T2", "allowed_in": "Raman and infrared", "gruneisen_parameter": -0.8, "slope_cm-1_per_GPa": -1.0, "kinetic_energy_and_motion": "Ga 65%, As 27%"}, {"frequency_cm-1": 209, "symmetry": "A1", "allowed_in": "Raman", "gruneisen_parameter": 0.54, "slope_cm-1_per_GPa": 1.5, "kinetic_energy_and_motion": "Ga 51%, As 49%"}, {"frequency_cm-1": 214, "symmetry": "T2", "allowed_in": "Raman and infrared", "gruneisen_parameter": 0.62, "slope_cm-1_per_GPa": 1.8, "kinetic_energy_and_motion": "Ga 59%, As 40%"}, {"frequency_cm-1": 229, "symmetry": "T2", "allowed_in": "Raman and infrared", "gruneisen_parameter": 1.27, "slope_cm-1_per_GPa": 3.9, "kinetic_energy_and_motion": "As 82%, Ga 18%"}, {"frequency_cm-1": 235, "symmetry": "A1", "allowed_in": "Raman", "gruneisen_parameter": 1.39, "slope_cm-1_per_GPa": 4.4, "kinetic_energy_and_motion": "Ga 72%, As 28%"}, {"frequency_cm-1": 239, "symmetry": "E", "allowed_in": "Raman", "gruneisen_parameter": 1.0, "slope_cm-1_per_GPa": 3.2, "kinetic_energy_and_motion": "Ga 99%"}, {"frequency_cm-1": 239, "symmetry": "A1", "allowed_in": "Raman", "gruneisen_parameter": 1.3, "slope_cm-1_per_GPa": 4.2, "kinetic_energy_and_motion": "Ga 76%, As 24%; stretches Ga–As"}, {"frequency_cm-1": 242, "symmetry": "T2", "allowed_in": "Raman and infrared", "gruneisen_parameter": 1.6, "slope_cm-1_per_GPa": 5.2, "kinetic_energy_and_motion": "As 60%, Ga 39%; stretches Ga–As"}, {"frequency_cm-1": 249, "symmetry": "T1", "allowed_in": "neither Raman nor infrared", "gruneisen_parameter": 1.67, "slope_cm-1_per_GPa": 5.6, "kinetic_energy_and_motion": "As 57%, Ga 43%; stretches Ga–As"}, {"frequency_cm-1": 255, "symmetry": "T2", "allowed_in": "Raman and infrared", "gruneisen_parameter": 1.55, "slope_cm-1_per_GPa": 5.3, "kinetic_energy_and_motion": "As 55%, Ga 45%; stretches Ga–As"}, {"frequency_cm-1": 260, "symmetry": "E", "allowed_in": "Raman", "gruneisen_parameter": 1.4, "slope_cm-1_per_GPa": 4.9, "kinetic_energy_and_motion": "As 50%, Ga 50%; stretches Ga–As"}, {"frequency_cm-1": 261, "symmetry": "T1", "allowed_in": "neither Raman nor infrared", "gruneisen_parameter": 1.45, "slope_cm-1_per_GPa": 5.1, "kinetic_energy_and_motion": "As 52%, Ga 48%; stretches Ga–As"}, {"frequency_cm-1": 267, "symmetry": "T2", "allowed_in": "Raman and infrared", "gruneisen_parameter": 1.24, "slope_cm-1_per_GPa": 4.5, "kinetic_energy_and_motion": "Ga 51%, As 49%; stretches Ga–As"}, {"frequency_cm-1": 337, "symmetry": "T2", "allowed_in": "Raman and infrared", "gruneisen_parameter": 1.43, "slope_cm-1_per_GPa": 6.5, "kinetic_energy_and_motion": "P 82%, Ga 18%; stretches Ga–P"}], "bulk_modulus_GPa": 74}, "structure": {"cell": {"a": 11.278}, "sites": [["Ga", "16e", 0.1251, 0.1251, 0.1251], ["Ga", "16e", 0.6227, 0.6227, 0.6227], ["As", "4a", 0, 0, 0], ["As", "24g", -0.0001, 0.25, 0.25], ["P", "4b", 0.5, 0.5, 0.5]], "relaxed_in": "r²SCAN", "starting_structure": "an ordered model of a disordered alloy, made by putting other elements into a structure from the Materials Project or the Crystallography Open Database and relaxing it with the learned potential PET-OMat"}, "ground_state": {"method": "r²SCAN", "program": "dft", "energy_above_hull_meV_per_atom": 3, "magnetic_order": "none"}, "notes_on_the_results": {"notes": ["A separate calculation of its harmonic spectrum, by frozen waves, found no imaginary mode at its own wavevectors."]}, "run_times": {"this_property": ["r²SCAN relaxation in a fixed cell, 3 runs (16 atoms, 5×5×5 k-mesh): from 9 s (2 steps) to 16 s (3 steps) on 16 vCPUs (AMD EPYC), summing to 36 s.", "r²SCAN DFPT Γ-point phonons with their ground state, 3 runs (16 atoms, 4×4×4 k-mesh): 49 to 60 s each on 16 vCPUs (AMD EPYC), summing to 2.8 min.", "Together these used 54 vCPU-minutes."]}}